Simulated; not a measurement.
{"material": "amorphous As₁₆Ge₁₁Te₇₃", "nominal_atomic_percent": {"As": 16.0, "Ge": 11.0, "Te": 73.0}, "how_its_cells_were_made": "A learned potential (a NEP) cooled 6 melts of about 100 atoms (starting temperature 1200 K) at 0.7 K/ps, under 0.3 GPa, and another, PET-MAD, annealed them. VASP, in r²SCAN+rVV10 without spin, then relaxed each glass's atoms and volume at 0 K. The melts were cooled under a load, which was chosen to bring six trial glasses near their measured densities. So fast a quench leaves more disorder than a real glass has, and the composition may really crystallise or unmix.", "cells": 6, "density": {"method": "The volume that VASP's r²SCAN+rVV10 gave after the learned potential's quench.", "known_error": "It was about 4% under the measured density in 32 chalcogenide glasses and films.", "g_per_cm3": 5.49}, "thermal_conductivity": {"method": "Calculated by the harmonic theory of Allen and Feldman, in r²SCAN+rVV10 without spin, by our plane-wave PAW DFT code. That relaxed each cell's atoms again at its volume, to 0.003 eV/Å, and found its force constants by perturbation theory, at 300 eV and Γ. They were interpolated to 4×4×4 wavevectors, with the long-ranged forces of the Born charges. Those forces are left out in cells 1, 3 and 5, where the filled and empty levels at that k-point, which may be a defect's, lie within 0.5 eV, and the levels there are smeared by 0.05 eV. A mode's diffusivity sums its couplings to the others by the heat flux, and we gave that sum's delta function a Gaussian's standard deviation of 0.27 to 0.28 meV, which is four spacings of the lower half of the modes. The modes have Bose–Einstein statistics, and the structure is frozen at every temperature. Anharmonicity, the long free paths of sound waves, any electrons' heat and a film's interfaces are left out.", "known_error": "It usually reads low, and it failed its check on changes. For about 35 chalcogenide glasses and films at room temperature, it gave a median of about 0.75 of the measured value, and 0.6 to 1.15 for eight in ten. Most bulk selenides read about 0.7, as did Ge₂Sb₂Te₅, the best-measured film, while one laboratory's films and two Te-rich glasses mostly read high. It followed the changes among bulk Ge–Ga–Se glasses, but among like tellurides it did worse than assuming none. Other temperatures are unchecked, and many such glasses soften or crystallise below 600 K.", "numerical_tests": "In tests on about ten chalcogenide cells, another k-point moved the value at 300 K by up to 4%, and the recommended 500 eV by about 1% at most. Leaving out the Born charges' forces lowered it by 2 to 6%. VASP's force constants, with our own sum, gave 7% more in one cell. Twice the atoms moved GeSe₂'s by −1 ± 3%.", "cautions": ["Some of these results are doubtful; see the notes after them."], "at_300_k_w_per_m_k": 0.13, "its_standard_error_over_the_cells": 0.002, "by_cell_at_300_k_w_per_m_k": {"1": 0.136, "2": 0.131, "3": 0.131, "4": 0.125, "5": 0.134, "6": 0.125}, "thermal_diffusivity_at_300_k_mm2_per_s": 0.111, "by_temperature_w_per_m_k": {"100 K": 0.124, "150 K": 0.128, "200 K": 0.129, "250 K": 0.13, "300 K": 0.13, "400 K": 0.131, "500 K": 0.131, "600 K": 0.131}, "notes_on_the_results": {"cautions": ["In cell 5, some interpolated modes away from Γ are imaginary, and are left out."]}}, "minimum_thermal_conductivity": {"method": "Cahill and Pohl's formula, for comparison, with the speeds of sound from Voigt's averages of VASP's r²SCAN+rVV10 elastic constants. For those a learned potential proposed how the ions follow a strain.", "known_error": "It reads high. For about 35 chalcogenides, the value at 300 K was a median 1.3 times the measured one, and 1.1 to 2.1 for eight in ten. Such cells' Young's moduli average about 14% under the measured ones, so the speeds are probably a little low.", "longitudinal_and_transverse_speeds_km_per_s": [2.21, 1.19], "at_300_k_w_per_m_k": 0.24, "at_high_temperature_w_per_m_k": 0.24}, "thermodynamics": {"method": "Our harmonic sums over the same r²SCAN+rVV10 modes of our DFT code, at constant volume.", "known_error": "They weren't checked against measurements. They leave out anharmonicity, expansion, the glass transition and the configurational entropy.", "heat_capacity_j_per_g_k": {"100 K": 0.177, "150 K": 0.198, "200 K": 0.207, "250 K": 0.212, "300 K": 0.214, "400 K": 0.217, "500 K": 0.218, "600 K": 0.219}, "vibrational_entropy_at_300_k_j_per_k_and_mole_of_atoms": 48.4, "zero_point_energy_mev_per_atom": 19.4}, "vibrations": {"method": "Our sums over the same harmonic r²SCAN+rVV10 modes and Allen–Feldman diffusivities of our DFT code, with the cells pooled. A participation ratio is 1 where all atoms share a mode's energy equally.", "known_error": "They weren't checked against measurements. In four cells of various glasses, VASP's wavenumbers agreed within about 5 cm⁻¹ (root mean square). So small a cell describes the lowest band poorly, and overstates a localised mode's participation ratio.", "columns": ["per cent of the modes", "their mean diffusivity in mm²/s", "per cent of the conductivity at 300 K", "their mean participation ratio at Γ", "per cent of the infrared intensity at Γ, by the Born charges of cells 2, 4 and 6"], "by_wavenumber_per_cm": {"0 to 20": [3.8, 0.439, 15.3, 0.41, 1.2], "20 to 40": [12.8, 0.25, 29.6, 0.46, 4.2], "40 to 60": [15.8, 0.174, 25.3, 0.44, 8.5], "60 to 80": [15.5, 0.118, 16.7, 0.42, 10.4], "80 to 100": [10.6, 0.07, 6.7, 0.32, 12.3], "100 to 120": [4.3, 0.027, 1.1, 0.13, 7.6], "120 to 140": [6.0, 0.029, 1.6, 0.13, 11.9], "140 to 160": [6.3, 0.023, 1.3, 0.11, 9.7], "160 to 180": [6.8, 0.015, 0.9, 0.1, 9.5], "180 to 200": [6.8, 0.011, 0.7, 0.08, 9.3], "200 to 220": [6.0, 0.01, 0.5, 0.07, 7.7], "220 to 240": [3.7, 0.008, 0.3, 0.05, 6.1], "240 to 260": [1.6, 0.002, 0.0, 0.03, 1.5], "260 to 280": [0.1, 0.0, 0.0, 0.02, 0.0]}}, "dielectric_response": {"method": "Perturbation theory in r²SCAN+rVV10 by our DFT code, on one shifted k-point, with the ions' part from the harmonic modes at Γ. One soft mode can dominate that part in a cell, so these are medians over cells 2, 4 and 6.", "known_error": "These weren't checked against measurements, and defect levels in a quenched cell's gap can inflate them. In 99 chalcogenide cells the electronic constant was a median 6% above that of a method in VASP, and the static one 9%. In cells 2, 4 and 6, the program warned that the k-points may be too few for this response.", "electronic_dielectric_constant": 17.0, "static_dielectric_constant": 29.6, "mean_born_charges_e": {"As": 0.98, "Ge": 2.06, "Te": -0.52}}, "run_times": ["r²SCAN+rVV10 relaxation, perturbation theory and Allen–Feldman sums in our DFT code, 3 runs (100 atoms): 2,938 to 3,479 s each on 16 vCPUs (AMD EPYC).", "r²SCAN+rVV10 relaxation, perturbation theory with a field and Allen–Feldman sums in our DFT code, 3 runs (100 atoms): 3,163 to 3,368 s each on 16 vCPUs (AMD EPYC)."]}